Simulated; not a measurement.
{"formula": "La5Pd2Bi", "space_group": "I4/mcm", "property": "relaxed structure and formation energy", "method": {"name": "r²SCAN", "program": "dft", "known_error": "On alloys and other crystals with few anions or none in our tests, it missed measured formation enthalpies by 0.05 eV per atom and volumes by 1.5% on average. Its competing phases and elements may have used any of our builds. Put on one zero, their energies agreed within 0.13 meV per atom in nine of ten, but about one magnetic run in fifty ended in another state."}, "notes": ["A learned potential took the relaxation's first steps, and DFT finished it. No distortion of lower symmetry was looked for, except any that an order of spins or orbitals brings, so the crystal may be unstable against one.", "The values with spin–orbit coupling rest on a further run, with no atom moved and the spins started along c. All the others leave it out.", "The hull is built from a list of measured and predicted phases of these elements, in the same method. Most of those were relaxed by a learned potential and then loosely by DFT, which in a few left the potential's cell as it was.", "In our tests the cohesive energies of 22 transition metals missed by 0.4 eV per atom on average, and a compound carries its elements' errors in proportion.", "Without spin–orbit coupling, which lowers free atoms of Tl, Pb, Bi and Po, the cohesive energy is too high.", "The states at the Fermi level are averaged over about 0.1 eV.", "A label such as La1 counts that element's sites, in the structure's order.", "The formation energy is relative to double hcp La, fcc Pd (ferromagnetic in r²SCAN, unlike the real metal; the moments lower that metal by about 10 meV per Pd atom) and rhombohedral Bi.", "Our list of phases has no other structure of this formula, so none was compared."], "caution": "Some of these results are doubtful; see the notes after them.", "structure": {"cell": {"a": 8.322, "c": 14.078}, "sites": [["La", "4c", 0, 0, 0], ["La", "16l", 0.1535, 0.6535, 0.1394], ["Pd", "8h", 0.3598, 0.8598, 0], ["Bi", "4a", 0, 0, 0.25]], "relaxed_in": "r²SCAN", "before_relaxation": {"source": "a calculated one from the Alexandria database", "space_group": "I4/mcm", "cell": {"a": 8.324, "c": 14.061}, "sites": [["La", "4c", 0, 0, 0], ["La", "16l", 0.1549, 0.6549, 0.1399], ["Pd", "8h", 0.3634, 0.8634, 0], ["Bi", "4a", 0, 0, 0.25]]}}, "values": {"formation_energy_eV_per_atom": -0.733, "energy_above_hull_meV_per_atom": 42, "cohesive_energy_eV_per_atom": 4.5, "band_gap_eV": 0.0, "states_at_fermi_level_per_eV_per_atom": 0.92, "unenhanced_sommerfeld_coefficient_mJ_per_K2_per_mol_of_atoms": 2.16, "density_g_per_cm3": 7.6, "volume_Å3_per_atom": 30.47, "magnetic_order": "ferromagnetic", "kind_of_order_is_decided_in_this_method": true, "net_moment_μB_per_formula_unit": 0.93, "formation_energy_with_spin_orbit_eV_per_atom": -0.724, "band_gap_with_spin_orbit_eV": 0.0, "states_at_fermi_level_with_spin_orbit_per_eV_per_atom": 0.92, "dimensions_of_bonding": 3, "is_polar": false, "nearest_neighbours_Å": {"La–Pd": 3.12, "La–Bi": 3.52}, "neighbours": {"La1": "4 Pd at 3.21 Å, 2 Bi at 3.52 Å and 8 La at 3.71 Å", "La2": "3 Pd (1 at 3.12 and 2 at 3.14 Å), 2 Bi at 3.52 Å and 7 La at 3.61 to 4.03 Å", "Pd": "8 La (2 at 3.12, 4 at 3.14 and 2 at 3.21 Å) and 1 Pd at 3.30 Å", "Bi": "10 La at 3.52 Å"}, "lowest_mixture_of_other_formulas": [{"formula": "La2Bi", "space_group": "I4/mmm", "share_of_atoms": 0.375, "formation_energy_eV_per_atom": -0.917, "structure_is_from": "the Materials Project"}, {"formula": "LaPd", "space_group": "Cmcm", "share_of_atoms": 0.312, "formation_energy_eV_per_atom": -0.844, "structure_is_from": "the Materials Project"}, {"formula": "La7Pd3", "space_group": "P6_3mc", "share_of_atoms": 0.312, "formation_energy_eV_per_atom": -0.534, "structure_is_from": "the Materials Project"}], "energy_above_that_mixture_meV_per_atom": 42}, "notes_on_the_results": {"notes": ["The relaxed crystal is itself among the listed phases, one built by analogy with a form of Tb₅Pd₂Bi.", "DFT often gives a metal weak moments that the real one lacks, so this one's may not be real."]}, "run_times": {"relaxation_and_ground_state": ["The learned potential PET-MAD, first guess at the structure, which DFT may not use (16 atoms): 10 s on 4 vCPUs (AMD EPYC).", "r²SCAN single point, 6 runs (16 atoms): from 24 s (75 k-points, light settings) to 1.7 min (75 k-points, spin-polarised, light settings) on 4 vCPUs (Intel Xeon), summing to 7.3 min.", "r²SCAN single point, 5 runs (16 atoms): from 16 s (200 k-points) to 37 s (75 k-points, spin-polarised, light settings) on 16 vCPUs, summing to 2.2 min.", "r²SCAN relaxation, 2 runs (16 atoms, 5 steps): 21 s (200 k-points) and 62 s (5×5×5 k-mesh, spin-polarised) on 16 vCPUs.", "r²SCAN single point with band energies (16 atoms, 200 k-points, bands at 61 k-points, spin-polarised): 97 s on 16 vCPUs (Intel Xeon).", "r²SCAN single point with density of states (16 atoms, 75 k-points, 600-point k-mesh for the density of states, spin-polarised): 48 s on 16 vCPUs (Intel Xeon).", "r²SCAN+SOC single point with density of states (16 atoms, 75 k-points, 600-point k-mesh for the density of states): 2.6 min on 16 vCPUs (AMD EPYC).", "Together these used 2.8 vCPU-hours."]}}